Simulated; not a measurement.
{"material": "amorphous Zr₀.₉Nb₀.₁O₁.₄₉N₀.₃₇ on SiGe", "family": "amorphous insulators on silicon, germanium and other cubic channels", "design": {"channel": "SiGe", "host": "Zr", "guest": "Nb", "share": 0.1, "nitrogen": 0.2}, "what": "one cell of amorphous Zr₀.₉Nb₀.₁O₁.₄₉N₀.₃₇", "formula": "Nb4Zr33N14O55", "method": "Quenched from the melt with the learned potential PET-MAD, which also gave the vibrations, and relaxed with its cell in r²SCAN (our DFT code). The gap with vibrations is from one snapshot, so its difference from the gap at rest is noisy. A gap is at Γ. It passes over one filled level for every 20 anions, and up to as many empty ones that are spread over fewer than ten atoms. The optical permittivity is from r²SCAN in VASP.", "check_against_measurements": {"summary": "This method failed its check, against internal photoemission from one group on 12 channels and photoemission from seven groups on silicon. Between channels, a change in the insulator's conduction edge over the channel's valence edge was 0.68 eV off (root mean square), where 0.5 was allowed and predicting no change gives 0.70. A change of insulator was 0.69 eV off for electrons, against 0.64, and 0.87 for holes, against 0.92. Without silica, both were about twice as far off as predicting no change. Against internal photoemission, the conduction edges of insulators other than silica lay 0.5 eV too low on silicon, on average, and 0.5 eV too high on germanium. Barriers for holes were 0.7 eV too high on average, and Al₂O₃'s and HfO₂'s on silicon 0.9 to 2.3 eV too high. Nine of the alloy channels weren't compared, SiGe among them. The channel's gap, which the barrier for electrons subtracts, is unchecked, as are the density, the permittivity and the bonds.", "properties": {}}, "caveats": ["By our own rule, a cell is partly crystallised if its cations' strongest Bragg peak is over half a perfect crystal's. Glassy ones have 0.15 to 0.4 of it, and some lie between.", "The hybrid's gaps of these glasses can miss those of real films by about 2 eV either way. Silica's is 9.9 eV against a measured 8.9 (Afanas'ev and Stesmans, 2000)."], "quench_ps": 14.1, "partly_crystallised": false, "density_g_cm3": 5.299, "optical_permittivity_zz": 5.248, "gap_ev": {"r2scan": 2.978, "hse06": 3.813, "dielectric_dependent_pbe0": 4.093, "dielectric_dependent_pbe0_with_vibrations": 3.954}, "cations": {"Nb": {"anions_around": 5.25, "median_bond_angstrom": 1.954}, "Zr": {"anions_around": 6.273, "median_bond_angstrom": 2.144}}, "largest_force_left_ev_angstrom": 0.022, "structure_from_learned_potential": {"lattice_angstrom": [[11.186, 0.0, 0.0], [0.0, 11.186, 0.0], [0.0, 0.0, 11.186]], "sites_fractional": [["Zr", 0.7279, 0.1731, 0.7811], ["O", 0.6314, 0.482, 0.9529], ["O", 0.8579, 0.7089, 0.4586], ["Zr", 0.6606, 0.698, 0.4431], ["O", 0.8843, 0.2763, 0.8137], ["O", 0.523, 0.573, 0.4868], ["O", 0.7828, 0.7154, 0.0218], ["Zr", 0.7897, 0.4257, 0.8735], ["O", 0.5742, 0.8158, 0.5755], ["O", 0.4429, 0.3475, 0.8675], ["O", 0.2838, 0.4955, 0.6949], ["O", 0.2664, 0.0105, 0.8536], ["O", 0.7712, 0.088, 0.4306], ["N", 0.6143, 0.1817, 0.2244], ["Zr", 0.7601, 0.2344, 0.1083], ["Nb", 0.5623, 0.336, 0.3002], ["Zr", 0.4316, 0.7505, 0.706], ["O", 0.9549, 0.2759, 0.5369], ["Zr", 0.3729, 0.6105, 0.391], ["Zr", 0.3132, 0.329, 0.7447], ["O", 0.3114, 0.0784, 0.4939], ["Zr", 0.4125, 0.9019, 0.4457], ["Zr", 0.7042, 0.9663, 0.562], ["O", 0.0162, 0.0659, 0.3074], ["O", 0.6647, 0.0064, 0.8694], ["O", 0.8162, 0.8369, 0.6509], ["O", 0.9947, 0.5951, 0.1312], ["Zr", 0.1843, 0.5727, 0.0626], ["N", 0.436, 0.3309, 0.1255], ["O", 0.5178, 0.5967, 0.7385], ["O", 0.9669, 0.8419, 0.1995], ["O", 0.6948, 0.2373, 0.9459], ["Zr", 0.0764, 0.4313, 0.4752], ["Zr", 0.9468, 0.6892, 0.9347], ["O", 0.6249, 0.8639, 0.1356], ["Zr", 0.7403, 0.906, 0.9992], ["O", 0.191, 0.2278, 0.6287], ["N", 0.789, 0.0335, 0.1263], ["N", 0.1006, 0.9197, 0.5983], ["Zr", 0.0292, 0.2616, 0.7101], ["Nb", 0.972, 0.0161, 0.1551], ["O", 0.0879, 0.5556, 0.9033], ["Nb", 0.4672, 0.4419, 0.0011], ["Zr", 0.9758, 0.4085, 0.1805], ["Zr", 0.4627, 0.1727, 0.546], ["Zr", 0.1245, 0.1289, 0.9525], ["O", 0.1476, 0.282, 0.3816], ["Zr", 0.1455, 0.594, 0.7359], ["N", 0.3123, 0.738, 0.5285], ["O", 0.4395, 0.462, 0.3046], ["Zr", 0.4776, 0.0175, 0.821], ["Zr", 0.5823, 0.4749, 0.6346], ["Zr", 0.2251, 0.046, 0.6705], ["O", 0.3846, 0.1538, 0.7171], ["Zr", 0.9595, 0.9329, 0.7359], ["O", 0.4484, 0.0898, 0.9808], ["O", 0.1706, 0.2854, 0.86], ["O", 0.673, 0.4075, 0.1963], ["O", 0.2609, 0.7317, 0.7844], ["O", 0.282, 0.6615, 0.2052], ["N", 0.4855, 0.7557, 0.343], ["O", 0.9015, 0.8857, 0.914], ["N", 0.4527, 0.8417, 0.8675], ["N", 0.2602, 0.1663, 0.2017], ["N", 0.8459, 0.4204, 0.0513], ["O", 0.2306, 0.4907, 0.4018], ["N", 0.9542, 0.4822, 0.3509], ["O", 0.4527, 0.3444, 0.6033], ["O", 0.6592, 0.3305, 0.4446], ["Zr", 0.2743, 0.8485, 0.9278], ["N", 0.2325, 0.9035, 0.3594], ["O", 0.1382, 0.7464, 0.0176], ["Zr", 0.4319, 0.1342, 0.1474], ["O", 0.8328, 0.062, 0.6766], ["O", 0.5993, 0.0986, 0.6664], ["O", 0.1577, 0.411, 0.1479], ["O", 0.4689, 0.9823, 0.255], ["O", 0.423, 0.2446, 0.3706], ["O", 0.735, 0.642, 0.2725], ["O", 0.7125, 0.8737, 0.3971], ["O", 0.0929, 0.7177, 0.3456], ["O", 0.5283, 0.6111, 0.1062], ["O", 0.6835, 0.3465, 0.725], ["O", 0.9775, 0.1718, 0.0523], ["Zr", 0.164, 0.8226, 0.1997], ["Zr", 0.8252, 0.2521, 0.4205], ["O", 0.014, 0.7516, 0.7695], ["N", 0.0581, 0.0828, 0.7872], ["O", 0.3275, 0.8636, 0.1011], ["N", 0.1179, 0.9792, 0.0731], ["Zr", 0.2858, 0.3495, 0.2708], ["O", 0.7278, 0.5796, 0.5823], ["Zr", 0.6533, 0.9976, 0.2761], ["Zr", 0.1886, 0.1011, 0.35], ["Zr", 0.7054, 0.5707, 0.1058], ["Nb", 0.1563, 0.7958, 0.4902], ["N", 0.8551, 0.5834, 0.8115], ["O", 0.5511, 0.0315, 0.4579], ["O", 0.3336, 0.5412, 0.9745], ["O", 0.3877, 0.9349, 0.6503], ["Zr", 0.4697, 0.775, 0.165], ["O", 0.0643, 0.6442, 0.5701], ["O", 0.8784, 0.2642, 0.253], ["Zr", 0.8807, 0.667, 0.6414], ["Zr", 0.9224, 0.6679, 0.3], ["O", 0.052, 0.4394, 0.6645]]}, "structure_after_r2scan": {"lattice_angstrom": [[11.467, 0.144, -0.045], [0.144, 11.122, 0.215], [-0.045, 0.215, 10.959]], "sites_fractional": [["Zr", 0.7212, 0.1683, 0.7829], ["O", 0.6315, 0.486, 0.9505], ["O", 0.8553, 0.6935, 0.4595], ["Zr", 0.6649, 0.6907, 0.4408], ["O", 0.8776, 0.2686, 0.8177], ["O", 0.5299, 0.567, 0.4734], ["O", 0.7866, 0.7228, 0.0243], ["Zr", 0.7854, 0.4225, 0.8721], ["O", 0.5764, 0.8058, 0.5781], ["O", 0.4401, 0.3668, 0.8599], ["O", 0.2705, 0.4867, 0.6783], ["O", 0.2674, 0.9963, 0.8493], ["O", 0.7635, 0.0801, 0.4319], ["N", 0.6105, 0.1876, 0.2244], ["Zr", 0.7518, 0.2476, 0.1164], ["Nb", 0.5631, 0.3397, 0.306], ["Zr", 0.4351, 0.7457, 0.6973], ["O", 0.9575, 0.2663, 0.5501], ["Zr", 0.3722, 0.6122, 0.3823], ["Zr", 0.3164, 0.3258, 0.7406], ["O", 0.3015, 0.0808, 0.4803], ["Zr", 0.4068, 0.8991, 0.4393], ["Zr", 0.6983, 0.9573, 0.5662], ["O", 0.0095, 0.0678, 0.3436], ["O", 0.6579, 0.0033, 0.8765], ["O", 0.8186, 0.8322, 0.6469], ["O", 0.9949, 0.5925, 0.1288], ["Zr", 0.1853, 0.5746, 0.0635], ["N", 0.4367, 0.3488, 0.1164], ["O", 0.5068, 0.5837, 0.7342], ["O", 0.9543, 0.8479, 0.2084], ["O", 0.694, 0.2375, 0.9491], ["Zr", 0.092, 0.4035, 0.4855], ["Zr", 0.9465, 0.6866, 0.9373], ["O", 0.6349, 0.8758, 0.1374], ["Zr", 0.7546, 0.9132, 0.0041], ["O", 0.1834, 0.2475, 0.6229], ["N", 0.7971, 0.0492, 0.1292], ["N", 0.1066, 0.9174, 0.5939], ["Zr", 0.0331, 0.2611, 0.7351], ["Nb", 0.9599, 0.015, 0.1923], ["O", 0.0897, 0.5529, 0.9065], ["Nb", 0.467, 0.4639, 0.9912], ["Zr", 0.9813, 0.3937, 0.1759], ["Zr", 0.4542, 0.1624, 0.5395], ["Zr", 0.1563, 0.1585, 0.0187], ["O", 0.1544, 0.269, 0.3681], ["Zr", 0.1436, 0.5915, 0.7343], ["N", 0.3197, 0.7364, 0.523], ["O", 0.4374, 0.4613, 0.3036], ["Zr", 0.472, 0.0093, 0.8157], ["Zr", 0.578, 0.4675, 0.628], ["Zr", 0.2148, 0.0524, 0.6668], ["O", 0.3733, 0.1487, 0.7106], ["Zr", 0.9616, 0.9352, 0.7305], ["O", 0.4427, 0.1001, 0.9684], ["O", 0.1792, 0.2794, 0.8663], ["O", 0.6653, 0.4135, 0.1989], ["O", 0.2621, 0.7251, 0.7691], ["O", 0.2732, 0.6531, 0.2117], ["N", 0.4833, 0.7591, 0.3341], ["O", 0.9063, 0.8895, 0.9112], ["N", 0.4545, 0.8301, 0.8665], ["N", 0.2641, 0.177, 0.1714], ["N", 0.8398, 0.4216, 0.0557], ["O", 0.2379, 0.4787, 0.4067], ["N", 0.9736, 0.4683, 0.3537], ["O", 0.452, 0.3356, 0.596], ["O", 0.6615, 0.3236, 0.4493], ["Zr", 0.2801, 0.8309, 0.9155], ["N", 0.2352, 0.9008, 0.351], ["O", 0.132, 0.7538, 0.0163], ["Zr", 0.441, 0.1508, 0.1342], ["O", 0.8213, 0.0573, 0.6782], ["O", 0.5907, 0.0937, 0.6675], ["O", 0.1626, 0.4118, 0.1451], ["O", 0.4682, 0.9891, 0.2373], ["O", 0.4231, 0.2389, 0.3577], ["O", 0.7431, 0.6336, 0.2722], ["O", 0.7108, 0.8684, 0.3985], ["O", 0.0881, 0.7238, 0.3448], ["O", 0.5336, 0.6274, 0.0986], ["O", 0.6812, 0.3425, 0.7236], ["O", 0.0122, 0.2211, 0.0864], ["Zr", 0.1607, 0.8204, 0.1967], ["Zr", 0.8297, 0.2401, 0.4365], ["O", 0.0097, 0.7458, 0.7685], ["N", 0.0609, 0.0798, 0.7685], ["O", 0.3204, 0.8576, 0.0951], ["N", 0.1119, 0.0001, 0.1214], ["Zr", 0.2901, 0.3546, 0.2722], ["O", 0.7231, 0.5759, 0.5911], ["Zr", 0.6492, 0.0008, 0.2798], ["Zr", 0.1867, 0.0898, 0.3244], ["Zr", 0.7057, 0.5766, 0.1025], ["Nb", 0.1591, 0.7931, 0.4924], ["N", 0.8525, 0.5829, 0.8206], ["O", 0.5459, 0.0253, 0.4513], ["O", 0.3339, 0.5706, 0.9717], ["O", 0.3935, 0.9358, 0.6405], ["Zr", 0.4775, 0.7952, 0.1532], ["O", 0.0686, 0.6579, 0.5704], ["O", 0.8699, 0.2653, 0.2639], ["Zr", 0.8823, 0.66, 0.6441], ["Zr", 0.93, 0.6463, 0.3071], ["O", 0.0388, 0.4485, 0.6642]]}, "run_times": ["r²SCAN and HSE06 on the channel's crystal in our DFT code (8 atoms): 40 s on 16 vCPUs (AMD EPYC).", "melt, quench and vibrations of the glass with PET-MAD, 6 runs (106 atoms): 1,723 to 1,831 s each on 4 vCPUs (Intel Xeon).", "r²SCAN relaxation of the glass in our DFT code, 6 runs (106 atoms): 242 to 762 s each on 16 vCPUs (AMD EPYC, Intel Xeon).", "levels of the glass in our DFT code, once with HSE06 and twice with dielectric-dependent PBE0, 6 runs (106 atoms): 214 to 506 s each on 16 vCPUs (AMD EPYC, Intel Xeon).", "melt and quench of the insulator on the channel with PET-MAD, 10 runs (220 atoms): 772 to 1,975 s each on 16 vCPUs (AMD EPYC, Intel Xeon).", "r²SCAN relaxation of the stack in our DFT code, 10 runs (220 atoms): 155 to 666 s each on 16 vCPUs (AMD EPYC, Intel Xeon)."]}